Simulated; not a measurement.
{"material": "amorphous WO₃", "defect": "interstitial Ag", "method": "These results are calculated by density functional theory, in the hybrid HSE06 unless a key names another functional. The film is modelled by 6 periodic cells, with no surface, which were chosen from 7 for a low energy and a wide gap. First the learned potential PET-MAD-S 1.6 quenched them from the melt at about 70 K/ps, with springs to keep hot anions from pairing. r²SCAN then aged each by keeping whichever of over 100 local disturbances lowered it, and r²SCAN+rVV10 relaxed it to zero stress. Plain r²SCAN then relaxed its atoms once more. Each site is a random hollow of a cell. The film only relaxes about the defect, and isn't melted or annealed with it, so an impurity that was there during growth may be bonded otherwise. The search can move the defect by a bond or more, and to another place at each charge. Our plane-wave PAW DFT code relaxed each charge at fixed volume and spin, first in r²SCAN (500 eV) from distorted starts and from the neighbouring charges' structures, and then in HSE06 (450 eV) from the best of those, and at some sites also from the bond that two holes make in the cell with nothing added, at Γ. Spin–orbit coupling and zero-point motion are left out. Charged cells have Kumagai and Oba's correction, and vertical levels that of Gake et al., both in our own code, with the film's dielectric constants from perturbation theory in r²SCAN, at Γ in one to three of its cells. A carrier that is trapped away from the defect gets a point charge of its own, even in a neutral cell. Where such a neutral has one pair and no spin, the defect's point charge is shifted by the dipole of the ions' moves. With a distant carrier the correction is rough, and can be off by more than the error stated below.", "known_error": "In our tests, mostly on vacancies, H and main-group guests in oxides and nitrides, a site's thermodynamic level in HSE06 moved by 0.05 eV in VASP at the same structures (root mean square), by 0.2 in a cell four times as large, and by 0.2 with 60% more starts, which moved a mean of six sites by 0.1. Most hardly moved, and a few by 1 eV or more. Those starts moved HSE06's vertical levels by 0.4 eV, and formation energies in both HSE06 and r²SCAN by 0.2, apart from two sites in Si₃N₄. Where we compared them, HSE06's gaps of such cells lay from about 1.5 eV under measured ones (SiO₂ and AlN) to about 1 over (Nb₂O₅), so whether a level near an edge is in a real film's gap isn't settled.", "check_against_measurements": "In HSE06, eleven vertical levels in amorphous oxides were 0.9 eV from measured absorption, photoemission and detrapping energies (root mean square), which misses our bar of 0.6, though an absorption also has the attraction that these leave out. The error in a change was 1.2 eV, against 2.1 for predicting none. HSE06's thermodynamic levels in two silicate glasses failed against redox potentials in melts: under 80% of pairs were in order, and changes were worse than predicting none. A melt compensates each charge and these cells don't, and the errors follow the defect's charge, by about 1 eV for each unit.", "definitions": "A level is the Fermi level at which two relaxed charges are equal in energy, whatever barrier lies between them. A vertical level keeps the atoms of its first charge, and has no attraction between electron and hole. Each method's edges are its own highest filled and lowest empty levels of the same cell with nothing added. They can be tail states, and they and the film's own traps can lie on the miscoordinated atoms that a fast quench leaves. U is the level at which a charge gains an electron less that at which it loses one. It is given only at sites where every carrier is on or beside the defect, and the spin on the Ag changes in both steps with no bond between anions made or broken, so its mean needn't be the difference of the mean levels. A carrier counts as spread if under about half of it lies in a sphere of 15 atoms' volume. So small a cell can't hold a shallow, hydrogen-like state. A state with no unpaired electron is spin-restricted. Each method has its own state of each charge, which is the lowest that it found before any correction, except that one with a spread carrier has to be 0.7 eV lower to count, and one with a carrier trapped elsewhere 0.5 eV. Charges that weren't tried can be lower, as the film itself can trap further carriers. A bond is any contact within 0.45 Å of the covalent radii's sum that no third atom bridges at over 80°. But two cations, or two anions, that have two N or O neighbours in common count as bonded only if they share a filled orbital near the gap. Formation energies have the Fermi level at the method's own valence edge, and exchange atoms with fcc Ag. They leave out what the glass itself gained, where undoing the defect shows a gain. If the Ag held all the change, its formal valence would be the charge. An atom's spin or share is that in its Voronoi cell. Where a state lists contacts between the film's cations, two that have an N or O neighbour in common appear only if they share a filled orbital near the gap. A real bond can be missing from that list.", "charges_tried": ["+3", "+2", "+1", "0", "−1"], "site": "5 of 6", "place_angstrom": [9.12, 6.06, 1.85], "the_host_cells_atoms_by_number_of_bonds_in_r2scan": {"O": {"1": 19, "2": 59, "3": 2, "4": 1}, "W": {"4": 2, "5": 11, "6": 14}}, "structure_before_relaxing_made_from_the_r2scan_host": {"lattice_angstrom": [[13.374, -1.443, -0.63], [-1.447, 11.248, -0.849], [-0.595, -0.816, 14.211]], "positions_angstrom": {"O1": [7.93, -0.95, 10.58], "O2": [1.66, 8.28, 4.82], "O3": [2.89, 4.2, 7.18], "O4": [11.06, 7.32, 10.98], "O5": [3.67, 4.47, -1.03], "O6": [5.8, 1.0, 13.65], "O7": [8.21, 0.71, 8.37], "O8": [-0.3, 8.32, -0.33], "O9": [2.09, 5.77, 5.51], "O10": [-0.54, 13.14, 4.36], "O11": [12.19, 4.43, -0.32], "O12": [3.42, 1.21, 6.12], "O13": [3.46, 5.69, 9.43], "O14": [5.84, 3.75, 13.63], "O15": [7.84, 7.04, 8.69], "O16": [6.9, 5.35, 4.56], "O17": [5.08, 8.54, 5.08], "O18": [1.64, 6.69, -0.65], "O19": [-0.4, 6.8, 5.9], "O20": [3.27, 6.13, 12.15], "O21": [5.88, 5.68, 10.24], "O22": [7.92, 1.1, 1.67], "O23": [0.51, 3.39, 12.7], "O24": [0.62, 9.84, 10.34], "O25": [-3.66, 6.85, 10.05], "O26": [6.2, 7.37, 2.68], "O27": [7.21, 4.53, 8.21], "O28": [2.78, 0.08, 9.19], "O29": [3.03, 1.44, 2.77], "O30": [1.18, 8.39, 12.4], "O31": [1.45, 4.8, 10.67], "O32": [3.33, 8.43, 0.15], "O33": [3.04, 2.9, 9.39], "O34": [4.44, 5.93, 4.45], "O35": [-1.07, 6.34, 11.54], "O36": [5.82, 9.74, 0.2], "O37": [1.35, 10.52, 0.43], "O38": [5.23, 7.59, 11.85], "O39": [3.17, 3.33, 4.43], "O40": [10.3, -0.29, 13.79], "O41": [6.89, 9.04, 7.17], "O42": [3.28, 7.71, 6.97], "O43": [6.28, 10.46, 12.46], "O44": [9.88, 5.69, 12.91], "O45": [1.31, 8.28, 1.88], "O46": [0.8, 8.83, 7.28], "O47": [7.24, 1.49, 10.84], "O48": [0.71, 10.76, 3.5], "O49": [3.08, -0.27, 13.44], "O50": [-1.12, 8.32, 9.1], "O51": [8.71, 9.03, 11.07], "O52": [9.65, 8.48, 6.99], "O53": [9.69, 0.83, 11.44], "O54": [10.35, 3.34, 11.51], "O55": [5.14, 7.86, 8.94], "O56": [5.92, 6.74, 6.68], "O57": [3.69, 9.47, 12.51], "O58": [5.3, 1.23, 9.15], "O59": [9.88, 8.29, 13.41], "O60": [4.44, -0.23, 11.14], "O61": [8.25, 2.56, 13.21], "O62": [5.25, 0.45, 1.33], "O63": [0.55, 3.44, 8.47], "O64": [4.39, 2.77, 0.71], "O65": [1.24, 6.07, 7.99], "O66": [1.91, 1.93, 0.27], "O67": [0.2, -0.36, 9.06], "O68": [4.63, 2.32, 11.52], "O69": [2.16, 1.4, 11.48], "O70": [-0.5, 0.79, 12.27], "O71": [8.54, 5.88, 6.47], "O72": [5.73, 7.0, 0.08], "O73": [8.07, 6.54, 11.33], "O74": [2.95, 8.22, 10.38], "O75": [3.34, 9.81, 3.1], "O76": [7.71, 7.84, 4.97], "O77": [8.01, 3.16, 5.9], "O78": [7.95, 3.98, 10.74], "O79": [5.28, 4.11, 6.17], "O80": [11.86, 4.17, 8.28], "O81": [4.6, 10.06, 7.61], "W82": [3.67, 4.66, 5.5], "W83": [8.65, 2.47, 11.57], "W84": [4.74, 2.51, 13.33], "W85": [8.14, 7.74, 6.88], "W86": [-2.12, 6.05, 13.2], "W87": [4.94, 8.34, 6.91], "W88": [11.49, 5.44, 9.33], "W89": [2.47, 1.43, 4.72], "W90": [1.18, 7.13, 6.41], "W91": [7.0, 0.33, 0.49], "W92": [0.9, 1.63, 12.73], "W93": [4.37, 6.98, 10.23], "W94": [9.6, 7.51, 11.92], "W95": [9.35, -0.67, 12.45], "W96": [2.31, 9.73, 11.35], "W97": [3.53, 1.15, 1.07], "W98": [1.75, 9.27, 3.33], "W99": [6.15, 7.06, 4.34], "W100": [7.21, 4.58, 6.31], "W101": [3.75, 1.37, 10.01], "W102": [1.88, 4.44, 8.73], "W103": [7.6, 5.56, 9.77], "W104": [1.95, 4.88, 12.42], "W105": [5.0, 8.32, -0.67], "W106": [-0.01, 9.82, 8.62], "W107": [1.42, 8.78, -0.11], "W108": [7.07, 0.12, 9.47], "Ag109": [9.12, 6.06, 1.85]}}, "gap_in_hse06_ev": 3.59, "gap_in_r2scan_ev": 2.62, "levels": [{"charges": "+3/+2", "above_valence_edge_in_hse06_ev": 2.37, "below_conduction_edge_in_hse06_ev": 1.21, "above_valence_edge_in_r2scan_ev": 1.13, "notes_on_hse06": ["Here a carrier lies mainly on the film's atoms beyond the defect's first neighbours at charge +3, in a trap that the film has anyway or that the defect made."]}, {"charges": "+2/+1", "above_valence_edge_in_hse06_ev": 1.05, "below_conduction_edge_in_hse06_ev": 2.54, "above_valence_edge_in_r2scan_ev": 0.67}, {"charges": "+1/0", "above_valence_edge_in_hse06_ev": 3.12, "below_conduction_edge_in_hse06_ev": 0.47, "above_valence_edge_in_r2scan_ev": 2.37, "notes_on_hse06": ["Here a carrier lies mainly on the film's atoms beyond the defect's first neighbours at charge 0, in a trap that the film has anyway or that the defect made."]}, {"charges": "0/−1", "above_valence_edge_in_hse06_ev": 3.31, "below_conduction_edge_in_hse06_ev": 0.28, "above_valence_edge_in_r2scan_ev": 2.57, "notes_on_hse06": ["Here a carrier lies mainly on the film's atoms beyond the defect's first neighbours at charge 0 and −1, in a trap that the film has anyway or that the defect made."]}, {"charges": "+3/+1", "above_valence_edge_in_hse06_ev": 1.71, "below_conduction_edge_in_hse06_ev": 1.88, "above_valence_edge_in_r2scan_ev": 0.9, "notes_on_hse06": ["Here a carrier lies mainly on the film's atoms beyond the defect's first neighbours at charge +3, in a trap that the film has anyway or that the defect made."]}], "vertical_levels": [{"from_charge": "+2", "to_charge": "+1", "above_valence_edge_in_hse06_ev": 2.17, "below_conduction_edge_in_hse06_ev": 1.42}, {"from_charge": "+1", "to_charge": "+2", "above_valence_edge_in_hse06_ev": -0.14, "below_conduction_edge_in_hse06_ev": 3.73, "notes_on_hse06": ["Here it lies within the valence band."]}], "gained_by_the_glass_itself_in_hse06_ev": 0.13, "states_in_hse06": [{"charge": "+3", "unpaired_electrons": 0, "carriers": "some trapped elsewhere in the film", "lowest_of_the_charges_tried_at_fermi_levels": "below 1.71 eV", "formation_energy_in_r2scan_ev": -4.02, "correction_included_in_hse06_ev": 1.16, "bonds_of_the_added_Ag": "O at 2.12, O at 2.17 Å", "new_bonds_between_anions": ["O1–O41 at 1.40 Å"], "trapped_pairs": [{"what": "two holes, in a new bond", "mainly_on": [{"atom": "O1", "from_the_added_atom_angstrom": 6.9, "bonds": "O at 1.40, W at 1.97 Å"}, {"atom": "O41", "from_the_added_atom_angstrom": 5.9, "bonds": "O at 1.40, W at 2.04, W at 2.17 Å"}]}], "other_minima": [{"uncorrected_energy_over_this_in_hse06_ev": 0.77, "unpaired_electrons": 0}, {"uncorrected_energy_over_this_in_hse06_ev": 1.71, "unpaired_electrons": 2}, {"uncorrected_energy_over_this_in_hse06_ev": 2.04, "unpaired_electrons": 0, "carriers": "on or beside the defect"}, {"uncorrected_energy_over_this_in_hse06_ev": 2.33, "unpaired_electrons": 0, "carriers": "on or beside the defect"}], "unpaired_electrons_tried_in_either_method": [0, 2], "starts": {"HSE06": 5, "r²SCAN": 23}, "largest_force_ev_per_angstrom": 0.037, "relaxed_positions_of_atoms_that_moved_over_0.15_angstrom": {"O1": [8.4, -0.73, 8.63], "O2": [1.59, 8.15, 4.77], "O3": [3.21, 4.29, 7.27], "O4": [10.93, 8.09, 12.49], "O6": [5.72, 1.01, 13.87], "O7": [7.09, 1.23, 6.93], "O10": [-0.4, 13.11, 4.59], "O12": [3.56, 1.09, 6.12], "O13": [3.71, 5.69, 9.54], "O14": [5.69, 3.75, 13.83], "O15": [8.1, 7.3, 8.49], "O16": [7.0, 5.62, 4.44], "O17": [4.93, 8.59, 5.03], "O19": [-0.38, 6.59, 5.96], "O21": [6.23, 6.05, 10.05], "O22": [7.61, 1.07, 2.06], "O25": [-3.45, 6.88, 9.7], "O26": [6.14, 7.58, 2.63], "O27": [7.48, 4.78, 7.97], "O29": [2.84, 1.46, 2.77], "O35": [-1.27, 6.31, 11.56], "O39": [3.32, 3.28, 4.54], "O40": [10.48, 0.2, 14.16], "O41": [6.81, 9.3, 7.12], "O43": [6.33, 10.72, 12.87], "O44": [9.84, 5.64, 13.12], "O47": [7.91, 1.53, 9.65], "O50": [-0.84, 8.06, 9.11], "O51": [8.5, 9.13, 11.75], "O52": [9.65, 8.81, 6.63], "O53": [9.45, 0.69, 11.58], "O54": [10.24, 3.25, 11.66], "O55": [5.14, 8.09, 8.86], "O56": [6.07, 7.01, 6.61], "O59": [8.69, 7.84, 14.16], "O61": [7.62, 2.45, 12.46], "O62": [5.05, 0.43, 1.41], "O63": [0.79, 3.45, 8.35], "O64": [4.2, 2.73, 0.72], "O65": [1.4, 6.05, 8.0], "O66": [1.78, 1.85, 0.18], "O67": [0.2, -0.64, 9.12], "O70": [-0.59, 0.87, 12.14], "O71": [8.7, 6.19, 6.21], "O73": [8.64, 6.61, 11.05], "O76": [7.58, 8.15, 4.86], "O77": [8.29, 3.43, 5.64], "O78": [8.09, 4.05, 10.37], "O79": [5.53, 4.21, 6.05], "O80": [12.03, 3.81, 8.29], "O81": [4.5, 10.19, 7.26], "W83": [8.64, 2.49, 11.14], "W85": [8.24, 7.92, 6.66], "W88": [11.66, 5.19, 9.18], "W91": [6.84, 0.36, 0.76], "W93": [4.47, 7.12, 10.19], "W94": [9.33, 7.55, 12.57], "W95": [9.43, -0.42, 13.0], "W97": [3.33, 1.15, 1.1], "W99": [6.06, 7.21, 4.29], "W100": [7.39, 4.75, 6.11], "W102": [2.03, 4.49, 8.76], "W103": [7.9, 5.8, 9.55], "W106": [0.12, 9.7, 8.6], "W108": [6.91, 0.55, 8.44], "Ag109": [7.86, 8.09, 1.41]}}, {"charge": "+2", "unpaired_electrons": 1, "carriers": "on or beside the defect", "formation_energy_in_r2scan_ev": -2.89, "correction_included_in_hse06_ev": 0.65, "bonds_of_the_added_Ag": "O at 1.99, O at 2.01, O at 2.08 Å", "atoms_with_most_spin": [{"atom": "Ag109", "spin": 0.58}, {"atom": "O72", "spin": 0.14, "from_the_added_atom_angstrom": 2.1, "bonds": "W at 1.74, Ag at 2.08 Å"}, {"atom": "O59", "spin": 0.12, "from_the_added_atom_angstrom": 2.0, "bonds": "W at 1.79, Ag at 1.99 Å"}], "other_minima": [{"uncorrected_energy_over_this_in_hse06_ev": 0.1, "unpaired_electrons": 1}, {"uncorrected_energy_over_this_in_hse06_ev": 0.48, "unpaired_electrons": 1, "carriers": "some trapped elsewhere in the film"}, {"uncorrected_energy_over_this_in_hse06_ev": 1.19, "unpaired_electrons": 1, "carriers": "some trapped elsewhere in the film"}], "unpaired_electrons_tried_in_either_method": [1], "starts": {"HSE06": 5, "r²SCAN": 19}, "largest_force_ev_per_angstrom": 0.042, "relaxed_positions_of_atoms_that_moved_over_0.15_angstrom": {"O1": [7.74, -0.9, 10.31], "O2": [1.51, 8.17, 4.77], "O3": [3.16, 4.27, 7.3], "O4": [10.79, 8.14, 12.62], "O6": [5.67, 1.05, 13.91], "O7": [8.34, 0.7, 8.16], "O10": [-0.67, 13.08, 4.42], "O12": [3.2, 1.04, 6.21], "O13": [3.75, 5.7, 9.59], "O14": [5.57, 3.8, 13.88], "O15": [8.16, 7.13, 8.41], "O16": [6.94, 5.21, 4.44], "O17": [5.15, 8.45, 4.81], "O19": [-0.3, 6.6, 6.06], "O20": [3.27, 6.12, 12.41], "O21": [6.29, 6.14, 10.13], "O22": [7.55, 1.13, 2.14], "O25": [-3.49, 6.7, 9.67], "O26": [6.29, 7.12, 2.54], "O27": [7.31, 4.64, 8.12], "O29": [2.74, 1.43, 2.77], "O31": [1.56, 4.9, 10.69], "O34": [4.47, 5.78, 4.4], "O35": [-1.26, 6.44, 11.57], "O36": [5.68, 9.82, 0.32], "O39": [3.17, 3.19, 4.58], "O40": [10.38, 0.1, 14.33], "O41": [6.98, 9.04, 6.85], "O42": [3.37, 7.8, 6.74], "O43": [6.26, 10.77, 12.93], "O44": [9.8, 5.65, 13.12], "O47": [7.32, 1.67, 10.51], "O48": [0.56, 10.7, 3.49], "O50": [-0.95, 8.18, 9.13], "O51": [8.4, 9.16, 11.82], "O52": [9.72, 8.55, 6.49], "O53": [9.47, 0.87, 11.8], "O55": [5.19, 7.97, 8.64], "O56": [6.02, 6.75, 6.41], "O59": [8.38, 7.66, 14.12], "O61": [7.88, 2.79, 13.03], "O62": [5.0, 0.46, 1.47], "O63": [0.76, 3.52, 8.4], "O64": [4.13, 2.74, 0.75], "O65": [1.51, 6.14, 8.06], "O66": [1.73, 1.83, 0.17], "O67": [0.21, -0.58, 9.0], "O68": [4.6, 2.25, 11.65], "O70": [-0.66, 0.91, 12.13], "O71": [8.63, 5.86, 6.25], "O72": [5.96, 7.33, -0.03], "O73": [8.8, 6.72, 10.96], "O75": [3.2, 9.81, 3.2], "O76": [7.73, 7.71, 4.69], "O77": [8.17, 3.13, 5.89], "O78": [8.07, 4.19, 10.65], "O79": [5.42, 4.03, 6.11], "O80": [12.19, 3.91, 8.31], "O81": [4.7, 10.16, 7.2], "W82": [3.77, 4.55, 5.55], "W83": [8.53, 2.6, 11.5], "W84": [4.61, 2.5, 13.47], "W85": [8.25, 7.77, 6.58], "W87": [5.01, 8.43, 6.66], "W88": [11.65, 5.24, 9.18], "W89": [2.31, 1.35, 4.79], "W91": [6.79, 0.4, 0.85], "W92": [0.75, 1.68, 12.66], "W93": [4.54, 7.18, 10.07], "W94": [9.22, 7.54, 12.54], "W95": [9.36, -0.39, 13.09], "W97": [3.26, 1.14, 1.1], "W99": [6.15, 6.88, 4.26], "W100": [7.35, 4.55, 6.2], "W102": [2.05, 4.5, 8.8], "W103": [7.89, 5.71, 9.53], "W105": [4.87, 8.45, -0.77], "W108": [7.1, 0.22, 9.19], "Ag109": [7.63, 7.72, 1.16]}}, {"charge": "+1", "unpaired_electrons": 0, "carriers": "on or beside the defect", "lowest_of_the_charges_tried_at_fermi_levels": "above 1.71 eV and below 3.12 eV", "formation_energy_in_r2scan_ev": -2.21, "correction_included_in_hse06_ev": 0.28, "bonds_of_the_added_Ag": "O at 2.11, O at 2.16 Å", "unpaired_electrons_tried_in_either_method": [0, 2], "starts": {"HSE06": 3, "r²SCAN": 21}, "largest_force_ev_per_angstrom": 0.016, "relaxed_positions_of_atoms_that_moved_over_0.15_angstrom": {"O1": [7.78, -0.91, 10.43], "O3": [3.14, 4.27, 7.26], "O4": [10.95, 8.13, 12.45], "O6": [5.71, 1.03, 13.83], "O7": [8.33, 0.71, 8.28], "O13": [3.71, 5.68, 9.56], "O14": [5.65, 3.76, 13.79], "O15": [8.11, 7.14, 8.49], "O17": [5.13, 8.51, 4.92], "O19": [-0.3, 6.64, 6.01], "O20": [3.27, 6.13, 12.3], "O21": [6.22, 6.04, 10.18], "O22": [7.63, 1.1, 2.01], "O25": [-3.49, 6.73, 9.72], "O27": [7.32, 4.65, 8.12], "O29": [2.81, 1.44, 2.75], "O35": [-1.22, 6.44, 11.56], "O40": [10.35, 0.05, 14.27], "O41": [6.97, 9.07, 6.97], "O42": [3.37, 7.78, 6.83], "O43": [6.26, 10.69, 12.8], "O44": [9.86, 5.67, 13.1], "O47": [7.29, 1.63, 10.64], "O50": [-0.95, 8.14, 9.09], "O51": [8.52, 9.17, 11.68], "O52": [9.71, 8.61, 6.62], "O53": [9.55, 0.88, 11.74], "O55": [5.18, 7.95, 8.77], "O56": [6.02, 6.79, 6.5], "O59": [8.65, 7.85, 14.09], "O61": [8.0, 2.78, 13.09], "O62": [5.06, 0.45, 1.41], "O63": [0.76, 3.5, 8.36], "O64": [4.19, 2.74, 0.72], "O65": [1.47, 6.12, 8.04], "O66": [1.77, 1.86, 0.18], "O67": [0.19, -0.56, 9.09], "O70": [-0.64, 0.9, 12.15], "O71": [8.64, 5.93, 6.3], "O73": [8.7, 6.66, 11.02], "O76": [7.73, 7.82, 4.78], "O77": [8.18, 3.21, 5.87], "O78": [8.06, 4.13, 10.64], "O79": [5.43, 4.08, 6.1], "O80": [12.13, 3.87, 8.3], "O81": [4.69, 10.14, 7.35], "W85": [8.23, 7.82, 6.67], "W87": [5.01, 8.41, 6.75], "W88": [11.64, 5.22, 9.18], "W91": [6.83, 0.37, 0.74], "W93": [4.51, 7.11, 10.15], "W94": [9.34, 7.59, 12.51], "W95": [9.39, -0.43, 12.99], "W97": [3.32, 1.14, 1.07], "W100": [7.35, 4.62, 6.22], "W102": [2.04, 4.48, 8.76], "W103": [7.86, 5.7, 9.6], "W108": [7.1, 0.19, 9.3], "Ag109": [7.88, 7.92, 1.31]}}, {"charge": "0", "unpaired_electrons": 1, "carriers": "some trapped elsewhere in the film", "lowest_of_the_charges_tried_at_fermi_levels": "above 3.12 eV and below 3.31 eV", "formation_energy_in_r2scan_ev": 0.15, "correction_included_in_hse06_ev": 0.04, "bonds_of_the_added_Ag": "O at 2.11, O at 2.16, O at 2.56 Å", "atoms_with_most_spin": [{"atom": "W97", "spin": 0.49, "from_the_added_atom_angstrom": 7.5, "bonds": "O at 1.79, O at 1.93, O at 1.94, O at 1.98, O at 1.98, O at 1.99 Å"}, {"atom": "W91", "spin": 0.12, "from_the_added_atom_angstrom": 4.6, "bonds": "O at 1.67, O at 1.86, O at 1.92, O at 1.95, O at 2.01, O at 2.34 Å"}, {"atom": "W107", "spin": 0.11, "from_the_added_atom_angstrom": 6.6, "bonds": "O at 1.78, O at 1.81, O at 1.81, O at 1.96, O at 2.05, O at 2.11 Å"}], "unpaired_electrons_tried_in_either_method": [1], "starts": {"HSE06": 4, "r²SCAN": 22}, "largest_force_ev_per_angstrom": 0.035, "relaxed_positions_of_atoms_that_moved_over_0.15_angstrom": {"O1": [7.8, -0.89, 10.38], "O3": [3.17, 4.29, 7.26], "O4": [10.95, 8.1, 12.44], "O7": [8.29, 0.73, 8.21], "O13": [3.73, 5.66, 9.55], "O14": [5.66, 3.7, 13.94], "O15": [8.14, 7.16, 8.43], "O16": [6.94, 5.35, 4.41], "O17": [5.1, 8.53, 4.91], "O19": [-0.31, 6.65, 6.02], "O21": [6.24, 6.04, 10.1], "O22": [7.68, 1.03, 2.01], "O25": [-3.47, 6.75, 9.69], "O27": [7.36, 4.66, 8.06], "O29": [2.82, 1.42, 2.77], "O35": [-1.21, 6.44, 11.55], "O40": [10.36, 0.06, 14.28], "O41": [6.95, 9.09, 6.94], "O42": [3.36, 7.77, 6.82], "O43": [6.3, 10.67, 12.79], "O44": [9.82, 5.67, 13.06], "O47": [7.31, 1.65, 10.6], "O50": [-0.91, 8.11, 9.08], "O51": [8.55, 9.18, 11.67], "O52": [9.69, 8.65, 6.54], "O53": [9.54, 0.9, 11.75], "O55": [5.19, 7.95, 8.75], "O56": [6.02, 6.8, 6.47], "O59": [8.63, 7.84, 14.07], "O61": [8.01, 2.84, 13.04], "O62": [5.1, 0.46, 1.41], "O63": [0.78, 3.49, 8.33], "O64": [4.17, 2.76, 0.66], "O65": [1.47, 6.12, 8.04], "O66": [1.74, 1.86, 0.14], "O67": [0.17, -0.61, 9.1], "O70": [-0.69, 0.96, 12.16], "O71": [8.65, 5.96, 6.22], "O73": [8.7, 6.68, 10.97], "O76": [7.7, 7.85, 4.73], "O77": [8.19, 3.24, 5.78], "O78": [8.07, 4.14, 10.57], "O79": [5.44, 4.09, 6.06], "O80": [12.14, 3.84, 8.31], "O81": [4.67, 10.15, 7.33], "W83": [8.59, 2.61, 11.49], "W84": [4.67, 2.43, 13.47], "W85": [8.22, 7.84, 6.62], "W87": [5.0, 8.42, 6.76], "W88": [11.66, 5.21, 9.17], "W91": [6.83, 0.33, 0.75], "W92": [0.76, 1.68, 12.67], "W93": [4.49, 7.12, 10.13], "W94": [9.33, 7.58, 12.49], "W95": [9.41, -0.42, 12.99], "W97": [3.31, 1.08, 1.09], "W100": [7.36, 4.64, 6.16], "W102": [2.05, 4.48, 8.77], "W103": [7.88, 5.72, 9.55], "W108": [7.09, 0.22, 9.28], "Ag109": [7.82, 7.97, 1.27]}}, {"charge": "−1", "unpaired_electrons": 2, "carriers": "some trapped elsewhere in the film", "lowest_of_the_charges_tried_at_fermi_levels": "above 3.31 eV", "formation_energy_in_r2scan_ev": 2.72, "correction_included_in_hse06_ev": -0.22, "bonds_of_the_added_Ag": "O at 2.12, O at 2.16 Å", "atoms_with_most_spin": [{"atom": "W102", "spin": 0.61, "from_the_added_atom_angstrom": 8.9, "bonds": "O at 1.67, O at 1.97, O at 1.99, O at 1.99, O at 2.04, O at 2.21 Å"}, {"atom": "W97", "spin": 0.47, "from_the_added_atom_angstrom": 7.4, "bonds": "O at 1.79, O at 1.92, O at 1.94, O at 1.96, O at 1.98, O at 1.99 Å"}, {"atom": "W107", "spin": 0.13, "from_the_added_atom_angstrom": 6.6, "bonds": "O at 1.78, O at 1.82, O at 1.83, O at 1.96, O at 2.04, O at 2.08 Å"}, {"atom": "W91", "spin": 0.12, "from_the_added_atom_angstrom": 4.5, "bonds": "O at 1.68, O at 1.86, O at 1.92, O at 1.94, O at 2.01, O at 2.34 Å"}], "other_minima": [{"uncorrected_energy_over_this_in_hse06_ev": 0.22, "unpaired_electrons": 0}], "unpaired_electrons_tried_in_either_method": [0, 2], "starts": {"HSE06": 7, "r²SCAN": 19}, "largest_force_ev_per_angstrom": 0.039, "relaxed_positions_of_atoms_that_moved_over_0.15_angstrom": {"O1": [7.8, -0.88, 10.43], "O3": [3.24, 4.31, 7.2], "O4": [10.92, 8.1, 12.38], "O12": [3.24, 1.12, 6.17], "O13": [3.71, 5.65, 9.57], "O14": [5.65, 3.69, 13.97], "O15": [8.12, 7.17, 8.4], "O16": [6.99, 5.42, 4.35], "O17": [5.12, 8.6, 4.92], "O19": [-0.3, 6.66, 5.99], "O20": [3.22, 6.21, 12.27], "O21": [6.24, 6.02, 10.06], "O22": [7.7, 1.03, 1.98], "O24": [0.66, 9.69, 10.35], "O25": [-3.47, 6.77, 9.65], "O27": [7.36, 4.67, 8.0], "O29": [2.84, 1.42, 2.78], "O35": [-1.24, 6.5, 11.56], "O40": [10.34, 0.01, 14.26], "O41": [6.96, 9.11, 6.96], "O42": [3.37, 7.81, 6.8], "O43": [6.29, 10.66, 12.75], "O44": [9.79, 5.69, 13.07], "O47": [7.3, 1.65, 10.65], "O50": [-0.9, 8.12, 9.07], "O51": [8.53, 9.18, 11.59], "O52": [9.69, 8.67, 6.51], "O53": [9.55, 0.93, 11.75], "O55": [5.18, 7.95, 8.74], "O56": [6.03, 6.84, 6.45], "O59": [8.6, 7.87, 14.01], "O61": [8.02, 2.91, 13.05], "O62": [5.11, 0.44, 1.41], "O63": [0.75, 3.49, 8.31], "O64": [4.17, 2.74, 0.68], "O65": [1.49, 6.14, 7.97], "O66": [1.74, 1.82, 0.17], "O67": [0.18, -0.6, 9.09], "O68": [4.6, 2.21, 11.63], "O70": [-0.68, 0.95, 12.17], "O71": [8.64, 6.0, 6.2], "O73": [8.69, 6.66, 10.95], "O76": [7.69, 7.91, 4.72], "O77": [8.18, 3.27, 5.7], "O78": [8.08, 4.13, 10.53], "O79": [5.47, 4.15, 5.97], "O80": [12.14, 3.85, 8.34], "O81": [4.68, 10.17, 7.36], "W83": [8.59, 2.64, 11.49], "W84": [4.66, 2.43, 13.49], "W85": [8.21, 7.87, 6.57], "W87": [5.0, 8.45, 6.75], "W88": [11.66, 5.23, 9.17], "W91": [6.83, 0.32, 0.73], "W93": [4.49, 7.11, 10.13], "W94": [9.3, 7.59, 12.44], "W95": [9.39, -0.43, 12.94], "W97": [3.32, 1.05, 1.1], "W100": [7.34, 4.66, 6.09], "W102": [2.06, 4.42, 8.77], "W103": [7.87, 5.72, 9.48], "W108": [7.1, 0.22, 9.32], "Ag109": [7.81, 8.03, 1.27]}}]}